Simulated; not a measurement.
{"formula": "HfZr3N", "space_group": "Pm-3m", "property": "phonon-limited electrical resistivity", "method": {"name": "Harmonic phonons and their coupling to the electrons by linear response in PBEsol, with spin–orbit coupling, and then the Boltzmann equation, whose result our own script scales to the converged plasma energy", "program": "dft", "known_error": "In our tests on 16 heavy metals it gave 0.6 to 1.3 times the measured resistivities, and typically 0.85 times."}, "notes": ["The mesh of phonons stands for a supercell 14 Å wide. The electrons' smearing of 0.4 eV, with which the phonons were calculated, can hide a weak charge-density wave. For the sums over the Fermi surface, the phonons and their coupling were interpolated onto a much denser mesh.", "The wire is a square one along an edge of the cubic cell, whose walls scatter every electron diffusely. Wires in other directions may differ: in our two tests on cubic metals, they gave up to 7% more in NiAl, and about twice as much in ReO₃.", "In our tests on 19 superconductors, which were without spin–orbit coupling, λ in PBEsol missed the value inferred from experiment by a factor of 1.4 on average.", "It's in PBEsol since we don't run r²SCAN's linear response with spin–orbit coupling."], "caution": "Some of these results are doubtful; see the notes after them.", "values": {"resistivity_300K_microohm_cm": 27, "resistivity_rise_300K_percent_per_K": 0.36, "resistivity_77K_microohm_cm": 4.4, "resistivity_of_8nm_wire_along_best_of_three_axes_300K_microohm_cm": 37, "current_weighted_mean_free_path_300K_nm": 4.1, "drude_lifetime_300K_fs": 9.2, "electronic_thermal_conductivity_by_wiedemann_franz_300K_W_per_m_K": 27, "plasma_energy_eV": 4.4, "root_mean_square_fermi_speed_1e6_m_per_s": 0.4, "states_of_both_spins_at_fermi_level_per_eV_per_atom": 0.85, "electron_phonon_coupling_lambda": 0.49, "transport_electron_phonon_coupling": 0.48, "phonon_energy_below_which_half_of_the_transport_coupling_lies_meV": 16, "phonon_energy_below_which_half_of_the_resistivity_at_77K_lies_meV": 13}, "structure": {"cell": {"a": 4.549}, "sites": [["Hf", "1a", 0, 0, 0], ["Zr", "3c", 0, 0.5, 0.5], ["N", "1b", 0.5, 0.5, 0.5]], "relaxed_in": "r²SCAN", "starting_structure": "a calculated one from the Alexandria database"}, "ground_state": {"method": "r²SCAN", "program": "dft", "energy_above_hull_meV_per_atom": 62, "magnetic_order": "none"}, "notes_on_the_results": {"notes": ["The values aren't for the structure given, but for the one to which it relaxes again in PBEsol without spin–orbit coupling, where its volume is 3.1% smaller.", "In μΩ cm, the resistivity is 1207 times the transport coupling, λ_tr, over the square of the plasma energy in eV, times 0.95 for how fully 300 K excites the phonons, and times 0.97 for the rest: the current favours the states that scatter least, and the bands change within kT of the Fermi level. The rise with temperature and the value at 77 K are by Ziman's formula, which at 77 K lay 10 to 80% above the full Boltzmann equation in our tests.", "The mean free path isn't scaled to the converged plasma energy, and its convergence with the mesh for the Fermi surface wasn't checked. With an eighth of the points on the mesh for the Fermi surface, the resistivity comes out within 1%, and the wire's differs by under 1%. The full mesh's density of states is within 3% of the converged one. The phonons' own mesh wasn't refined. The phonons were calculated directly at none of the wavevectors that would double the primitive cell, so an instability there could be missed.", "The remaining notes are on the crystal's structure and ground state.", "Another structure of this formula, one from Alexandria in space group Pmn2_1, lies 45 meV per atom below the crystal."]}, "run_times": {"this_property": ["PBEsol single point, 2 runs (5 atoms): 5 s (5×5×5 k-mesh) and 7 s (11×11×11 k-mesh) on 4 vCPUs (Intel Xeon).", "PBEsol relaxation (5 atoms, 500 k-points, 4 steps): 9 s on 4 vCPUs (Intel Xeon).", "PBEsol+SOC DFPT electron–phonon coupling with its ground state, Boltzmann resistivity and Eliashberg equations (5 atoms, 6×6×6 k-mesh, 3×3×3 q-mesh, 18×18×18 fine k- and q-mesh): 7.4 min on 60 vCPUs (Intel Xeon).", "Together these used 7.4 vCPU-hours."]}}